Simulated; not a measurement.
{"formula": "Sr2CaIrO6", "space_group": "P2_1/c", "property": "relaxed structure and formation energy", "method": {"name": "r²SCAN", "program": "dft", "known_error": "On oxides and halides in our tests, it missed measured formation enthalpies by 0.07 eV per atom and volumes by 1% on average."}, "notes": ["A learned potential took the relaxation's first steps, and DFT finished it. No distortion of lower symmetry was looked for, except any that an order of spins or orbitals brings, so the crystal may be unstable against one.", "The values with spin–orbit coupling rest on a further run, with no atom moved and the spins started along c. All the others leave it out.", "The hull is built from a list of measured and predicted phases of these elements, in the same method. Most of those were relaxed by a learned potential and then loosely by DFT, which in a few left the potential's cell as it was.", "In our tests the cohesive energies of 22 transition metals missed by 0.4 eV per atom on average, and a compound carries its elements' errors in proportion.", "A label such as O1 counts that element's sites, in the structure's order.", "The formation energy is relative to fcc Sr (ferromagnetic in r²SCAN, unlike the real metal; the moments lower it by about 8 meV per atom), fcc Ca, fcc Ir and O₂ molecules.", "Our list of phases has no other structure of this formula, so none was compared.", "The magnetic orders were compared without spin–orbit coupling, which is strong on Ir, and can change which is lowest.", "r²SCAN can choose the wrong magnetic order, or give one to a crystal that really has none."], "caution": "Some of these results are doubtful; see the notes after them.", "structure": {"cell": {"a": 5.751, "b": 5.856, "c": 9.969, "beta": 124.9}, "sites": [["Sr", "4e", 0.2596, 0.0437, 0.7497], ["Ca", "2a", 0, 0, 0], ["Ir", "2d", 0.5, 0, 0.5], ["O", "4e", 0.1931, 0.0232, 0.2716], ["O", "4e", 0.2702, 0.69, 0.0391], ["O", "4e", 0.3585, 0.2313, 0.0445]], "relaxed_in": "r²SCAN", "before_relaxation": {"source": "a calculated one from the Materials Project", "space_group": "P2_1/c", "cell": {"a": 5.801, "b": 5.939, "c": 10.067, "beta": 124.84}, "sites": [["Sr", "4e", 0.2602, 0.0467, 0.7494], ["Ca", "2a", 0, 0, 0], ["Ir", "2d", 0.5, 0, 0.5], ["O", "4e", 0.1888, 0.0268, 0.2715], ["O", "4e", 0.2694, 0.6888, 0.0406], ["O", "4e", 0.363, 0.23, 0.0475]]}}, "values": {"formation_energy_eV_per_atom": -2.367, "energy_above_hull_meV_per_atom": 0, "cohesive_energy_eV_per_atom": 5.35, "band_gap_eV": 0.63, "gap_is_direct": false, "least_direct_gap_eV": 0.79, "density_g_per_cm3": 6.07, "volume_Å3_per_atom": 13.77, "magnetic_order": "antiferromagnetic", "kind_of_order_is_decided_in_this_method": true, "net_moment_μB_per_formula_unit": 0.0, "formation_energy_with_spin_orbit_eV_per_atom": -2.375, "band_gap_with_spin_orbit_eV": 0.56, "dimensions_of_bonding": 3, "is_polar": false, "nearest_neighbours_Å": {"Ir–O": 1.93, "Ca–O": 2.27, "Sr–O": 2.52}, "neighbours": {"Sr": "8 O at 2.52 to 2.88 Å [2 more O at 3.30 to 3.36 Å]", "Ca": "6 O (4 at 2.27 and 2 at 2.29 Å) [CaO₆ octahedron]", "Ir": "6 O (4 at 1.93 and 2 at 1.94 Å) [IrO₆ octahedron]", "O1": "1 Ir at 1.93 Å, 1 Ca at 2.27 Å and 2 Sr at 2.52 and 2.59 Å", "O2": "1 Ir at 1.93 Å, 1 Ca at 2.27 Å and 3 Sr (1 at 2.54, 1 at 2.77 and 1 at 2.88 Å)", "O3": "1 Ir at 1.94 Å, 1 Ca at 2.29 Å and 3 Sr (1 at 2.54, 1 at 2.75 and 1 at 2.87 Å)"}, "shortest_distances_of_other_pairs_Å": {"Sr–Ca": 3.36, "Sr–Ir": 3.37}, "lowest_mixture_of_other_formulas": [{"formula": "Sr3IrO6", "space_group": "P1", "share_of_atoms": 0.667, "formation_energy_eV_per_atom": -2.306, "structure_is_by_analogy": true}, {"formula": "Ca3IrO6", "space_group": "R-3", "share_of_atoms": 0.333, "formation_energy_eV_per_atom": -2.364, "structure_is_from": "OQMD"}], "energy_above_that_mixture_meV_per_atom": -42}, "measured": ["The measured magnetic order is antiferromagnetic, with antiferromagnetic layers stacked antiferromagnetically, by neutron diffraction, at low temperature (quoted by Thompson et al., Physical Review B, 2016).", "The measured ordered moment of its Ir atoms is 1.33 μB, by neutron diffraction (quoted by Thompson et al., Physical Review B, 2016).", "The measured Néel temperature is 58 K (quoted by Thompson et al., Physical Review B, 2016).", "A real order can be non-collinear, or repeat over a longer distance than any of the few arrangements that are calculated.", "An ordered moment that is measured by neutrons includes the orbital part, and in an antiferromagnet is lowered by zero-point fluctuations of the spins, while a calculated one is the spin within a sphere."], "notes_on_the_results": {"notes": ["The relaxed crystal is itself among the listed phases, one from the Materials Project, and the Materials Project or the COD lists a sample in its space group.", "The band gap is indirect, from the zone-boundary point k = (0.5, 0.5, 0) to the zone-boundary point k = (0, 0, 0.5). The least direct gap lies at the zone-boundary point k = (0, 0, 0.5). Here k is in the reciprocal axes of the conventional cell.", "Without a U, the gap in r²SCAN of a compound with moments on an open d shell can be several times too narrow."]}, "run_times": {"relaxation_and_ground_state": ["r²SCAN single point, 3 runs (20 atoms): from 8 s (72 k-points, light settings) to 36 s (48 k-points, spin-polarised) on 4 vCPUs, summing to 67 s.", "r²SCAN single point, 12 runs (spin-polarised): from 9 s (20 atoms, 72 k-points, light settings) to 31 s (20 atoms, 150 k-points) on 16 vCPUs (AMD EPYC), summing to 3.7 min.", "r²SCAN relaxation (20 atoms, 72 k-points, spin-polarised, 6 steps): 46 s on 16 vCPUs (AMD EPYC).", "r²SCAN single point with band energies, 2 runs (20 atoms, 150 k-points, spin-polarised): 38 s (bands at 60 k-points) and 70 s (bands at 260 k-points) on 16 vCPUs (AMD EPYC).", "r²SCAN single point with band energies (20 atoms, 150 k-points, bands at 15 k-points, spin-polarised): 9 s on one H100 GPU.", "r²SCAN+SOC single point with band energies (20 atoms, 48 k-points, bands at 15 k-points): 1.7 min on 16 vCPUs (AMD EPYC).", "Together these used 2.2 vCPU-hours and 9 s of an H100."]}}